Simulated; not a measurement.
{"formula": "PbFe2PaO8", "space_group": "I-4m2", "property": "relaxed structure and formation energy", "method": {"name": "r²SCAN+U (U = 2.5 eV on Fe)", "program": "dft", "known_error": "On oxides and halides with a U in our tests, it missed measured formation enthalpies by 0.03 eV per atom and volumes by 1% on average."}, "notes": ["A learned potential took the relaxation's first steps, and DFT finished it. No distortion of lower symmetry was looked for, except any that an order of spins or orbitals brings, so the crystal may be unstable against one.", "The values with spin–orbit coupling rest on a further run, with no atom moved and the spins started along c. All the others leave it out. With Pa to Cm we haven't tested the coupling's effect on the formation energy against measurement, and it can differ much between functionals and between programs.", "The hull is built from a list of measured and predicted phases of these elements, in the same method. Most of those were relaxed by a learned potential and then loosely by DFT, which in a few left the potential's cell as it was.", "The energies of the metals with a U, and of O₂, F₂ and Cl₂, each have a shift that is fitted to measured formation enthalpies.", "The states at the Fermi level are averaged over about 0.1 eV.", "A label such as Fe1 counts that element's sites, in the structure's order.", "The formation energy is relative to fcc Pb, Fe's fitted energy, tetragonal Pa and O₂'s fitted energy.", "Our list of phases has no other structure of this formula, so none was compared.", "Few compounds of Pa have been made, so a missing competing phase is likelier than usual.", "Protactinium has no stable isotope, so this crystal is radioactive.", "r²SCAN+U can choose the wrong magnetic order, or give one to a crystal that really has none."], "caution": "Some of these results are doubtful; see the notes after them.", "values": {"formation_energy_eV_per_atom": -1.947, "energy_above_hull_meV_per_atom": 181, "band_gap_eV": 0.0, "states_at_fermi_level_per_eV_per_atom": 0.37, "unenhanced_sommerfeld_coefficient_mJ_per_K2_per_mol_of_atoms": 0.87, "density_g_per_cm3": 7.1, "volume_Å3_per_atom": 13.22, "magnetic_order": "ferrimagnetic", "kind_of_order_is_decided_in_this_method": true, "net_moment_μB_per_formula_unit": 0.15, "formation_energy_with_spin_orbit_eV_per_atom": -1.937, "band_gap_with_spin_orbit_eV": 0.0, "states_at_fermi_level_with_spin_orbit_per_eV_per_atom": 0.31, "dimensions_of_bonding": 3, "is_polar": false, "nearest_neighbours_Å": {"Fe–O": 1.83, "Pa–O": 2.16, "Pb–O": 2.17}, "neighbours": {"Pb": "8 O (4 at 2.17 and 4 at 2.48 Å)", "Fe1": "4 O at 1.83 Å [FeO₄ tetrahedron, angles 91 to 119°]", "Fe2": "4 O at 1.84 Å [FeO₄, with angles of 88 and 121°]", "Pa": "8 O (4 at 2.16 and 4 at 2.43 Å)", "O1": "1 Fe at 1.83 Å, 1 Pa at 2.16 Å and 1 Pb at 2.48 Å", "O2": "1 Fe at 1.84 Å, 1 Pb at 2.17 Å and 1 Pa at 2.43 Å"}, "shortest_distances_of_other_pairs_Å": {"Pb–Fe": 3.38, "Fe–Pa": 3.38, "Pb–Pa": 3.82, "Fe–Fe": 3.82}, "lowest_mixture_of_other_formulas": [{"formula": "Fe2O3", "space_group": "R-3c", "share_of_atoms": 0.417, "formation_energy_eV_per_atom": -1.703, "structure_is_from": "the Materials Project"}, {"formula": "Pa2O5", "space_group": "R-3m", "share_of_atoms": 0.292, "formation_energy_eV_per_atom": -3.954, "structure_is_from": "our own calculations"}, {"formula": "PbO2", "space_group": "P4_2/mnm", "share_of_atoms": 0.25, "formation_energy_eV_per_atom": -1.063, "structure_is_from": "the Materials Project"}, {"formula": "O2", "share_of_atoms": 0.042}], "energy_above_that_mixture_meV_per_atom": 181}, "structure": {"cell": {"a": 6.847, "c": 6.768}, "sites": [["Pb", "2a", 0, 0, 0], ["Fe", "2b", 0, 0, 0.5], ["Fe", "2c", 0, 0.5, 0.25], ["Pa", "2d", 0, 0.5, 0.75], ["O", "8i", 0.1908, 0, 0.3109], ["O", "8i", 0.3128, 0, 0.9446]], "relaxed_in": "r²SCAN+U (U = 2.5 eV on Fe)", "before_relaxation": {"source": "a calculated one from the Alexandria database", "space_group": "I-4m2", "cell": {"a": 6.932, "c": 6.859}, "sites": [["Pb", "2a", 0, 0, 0], ["Fe", "2b", 0, 0, 0.5], ["Fe", "2c", 0, 0.5, 0.25], ["Pa", "2d", 0, 0.5, 0.75], ["O", "8i", 0.1932, 0, 0.3106], ["O", "8i", 0.3137, 0, 0.9469]]}}, "notes_on_the_results": {"notes": ["Through its 8 O, Pb shares edges with 2 Fe and 4 Pa, and corners with 4 Fe. Through its 4 O, Fe1 shares edges with 2 Pb, and corners with 4 Pa. Through its 4 O, Fe2 shares edges with 2 Pa, and corners with 4 Pb. Through its 8 O, Pa shares edges with 4 Pb and 2 Fe, and corners with 4 Fe.", "Its opposed Fe moments are equal, as in an antiferromagnet, and it counts as ferrimagnetic only because no symmetry relates their sites.", "Occupations of the d shells' natural orbitals, out of 1 for each spin, with U = 2.5 eV on Fe: Fe1, majority 0.99 × 3, 0.94 × 2 and minority 0.26 × 2, 0.18, 0.14 × 2; Fe2, majority 1.00, 0.99 × 2, 0.94 × 2 and minority 0.26 × 2, 0.19, 0.15, 0.13.", "The electrons with a U may settle in several states, and this is the lowest that a search found in this cell.", "Its Fermi level lies about 0.5 eV below a gap of about 0.4 eV, with 1 hole between them for every 12 atoms.", "The crystal comes out as a metal with its U, which suits insulators: a U favours moments, and an order of charges or orbitals that would open a gap can be missed."]}, "run_times": {"relaxation_and_ground_state": ["The learned potential PET-OMat, first guess at the structure, which DFT may not use (12 atoms): 7 s on 4 vCPUs (Intel Xeon).", "r²SCAN+U single point, 20 runs: from 16 s (12 atoms, 72 k-points, spin-polarised, light settings) to 62 s (12 atoms, 192 k-points, spin-polarised, light settings) on 4 vCPUs, summing to 11 min.", "r²SCAN+U single point, 8 runs (spin-polarised): from 23 s (12 atoms, 500 k-points) to 2.4 min (48 atoms, 54 k-points, light settings) on 16 vCPUs (Intel Xeon), summing to 6.5 min.", "r²SCAN+U search for the lowest filling of the orbitals, 2 runs (12 atoms, 3×3×3 k-mesh, spin-polarised, light settings): 14 to 32 s each on 4 vCPUs (Intel Xeon).", "r²SCAN+U relaxation, 8 runs (12 atoms): from 14 s (256 k-points, 2 steps) to 3.8 min (256 k-points, spin-polarised, 10 steps) on 16 vCPUs, summing to 18 min.", "r²SCAN+U single point with band energies (12 atoms, 500 k-points, bands at 146 k-points, spin-polarised): 39 s on 16 vCPUs (AMD EPYC).", "r²SCAN+U single point with density of states (12 atoms, 5×5×5 k-mesh, 10×10×10 k-mesh for the density of states, spin-polarised): 39 s on 16 vCPUs (Intel Xeon).", "r²SCAN+U+SOC single point with density of states (12 atoms, 5×5×5 k-mesh, 10×10×10 k-mesh for the density of states): 98 s on 16 vCPUs (Intel Xeon).", "Together these used 8.0 vCPU-hours."]}}